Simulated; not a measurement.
{"formula": "PdCu6Ag", "space_group": "P4/mmm", "property": "plasma frequency and Fermi velocity", "method": {"name": "r²SCAN", "program": "The DFT code and BoltzTraP2 26.3.1", "known_error": "In our tests on 28 metals, its plasma frequencies missed the measured ones by 13% in the median and were mostly too high, most of all in the magnets Fe and FeSn, at 1.7 and 2.6 times the measured."}, "notes": ["BoltzTraP2 interpolated the bands from 476 irreducible k-points. The sums over the Fermi surface are at 300 K, without spin–orbit coupling. The plasma frequency is Drude's, unscreened. All electrons are taken to have one mean free path λ, which isn't calculated. Correlations that make electrons heavier are left out."], "structure": {"cell": {"a": 3.705, "c": 7.371}, "sites": [["Pd", "1a", 0, 0, 0], ["Cu", "1c", 0.5, 0.5, 0], ["Cu", "1d", 0.5, 0.5, 0.5], ["Cu", "4i", 0, 0.5, 0.2454], ["Ag", "1b", 0, 0, 0.5]], "relaxed_in": "r²SCAN", "starting_structure": "a calculated one from the Alexandria database"}, "values": {"plasma_frequency_eV": 6.41, "rms_fermi_velocity_1e5_m_per_s": 8.93, "resistivity_times_mean_free_path_1e-16_ohm_m2": 11.3, "lowest_plasma_frequency_eV": 6.41, "highest_plasma_frequency_eV": 6.42, "resistivity_times_mean_free_path_along_best_axis_1e-16_ohm_m2": 11.3, "resistivity_times_mean_free_path_along_worst_axis_1e-16_ohm_m2": 11.3}, "ground_state": {"method": "r²SCAN", "program": "dft", "energy_above_hull_meV_per_atom": 42, "magnetic_order": "none"}, "notes_on_the_results": {"notes": ["The plasma frequency is 6.41 eV in the ab plane and 6.42 along c, with a root mean square of 6.41. On their own k-mesh, these sums have 0.25 states per eV and atom at the Fermi level."]}, "run_times": {"this_property": ["r²SCAN single point with band energies, 2 runs (8 atoms, 432 k-points): 17 s (bands at 90 k-points) and 24 s (bands at 195 k-points) on 4 vCPUs (AMD EPYC).", "r²SCAN single point with band energies, 3 runs (8 atoms, 432 k-points): from 14 s to 14 s (both of those: bands at 320 k-points) on 16 vCPUs (AMD EPYC), summing to 42 s.", "BoltzTraP2, band interpolation and Boltzmann transport, 3 runs (8 atoms, 6 bands): from 16 s (90 irreducible k-points) to 21 s (195 irreducible k-points) on 4 vCPUs (AMD EPYC), summing to 53 s.", "Together these used 17 vCPU-minutes."]}}